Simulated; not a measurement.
{"formula": "TiAs2O7", "space_group": "C2/c", "property": "lattice thermal conductivity", "of": {"temperature_K": 300}, "method": {"name": "the phonons' Boltzmann equation with three-phonon, four-phonon and isotope scattering, and wave-like tunnelling between branches, on forces from r²SCAN", "program": "The DFT code, phono3py 4.13 and FourPhonon 1.3, with our own scripts for the force constants", "known_error": "In our test of r²SCAN near 300 K on 44 crystals that are bonded in three dimensions, it lay typically 13% above single crystals' measured values and 50% above polycrystals', and one in ten was off by a factor of 2."}, "notes": ["The conductivity is a mean over directions, for the perfect lattice as it is at 0 K, whether or not that survives to this temperature.", "The force constants were fitted to the forces in 70 randomly displaced supercells, with Born charges found by perturbation theory with r²SCAN.", "The strongest bonds set the cubic forces' share, which says little of a loosely held atom.", "The carriers' medians are weighted by the heat that each mode carries, and that of the free path needn't be the product of the other two. These medians follow whichever modes still carry the heat, so more scattering can raise them.", "Branches are counted from the lowest at each wavevector.", "The phonons' mesh has 350 wavevectors, and a listed mode's share of the heat is that of all its equivalent wavevectors together. The modes nearest Γ also stand for the longer waves that the mesh misses, so their shares, and those of the lowest frequencies, depend on the mesh.", "Tunnelling between branches is in the conductivity, and is left out of the shares of the heat and of the medians.", "The grains' walls are taken to scatter every phonon. The values by axis within one grain have the bulk crystal's tunnelling.", "An element's sites are numbered in the order in which the structure lists them.", "Wavevectors q are in the reciprocal axes of the conventional cell.", "The remaining notes are on the crystal's structure and ground state.", "In a wide-gap oxide of Ti, V, Nb, Ta, Mo or W, the gap in r²SCAN is typically 0 to 15% below the measured edge of absorption, by our tests."], "values": {"conductivity_W_per_m_K": 6.6, "conductivity_by_axis_W_per_m_K": {"a": 7.0, "b": 5.6, "c": 7.8}, "principal_conductivities_W_per_m_K": [5.6, 6.0, 8.3], "isotopically_pure_conductivity_W_per_m_K": 6.6, "conductivity_in_100_nm_grains_W_per_m_K": 4.5, "conductivity_by_axis_within_one_100_nm_grain_W_per_m_K": {"a": 4.9, "b": 3.7, "c": 5.1}, "frequency_below_which_heat_is_carried_in_100_nm_grains_cm-1": {"50%": 84, "90%": 263}, "percent_of_heat_by_the_lowest_three_branches_in_100_nm_grains": 55, "lattice_thermal_diffusivity_mm2_per_s": 2.9, "isochoric_heat_capacity_MJ_per_m3_K": 2.32, "heat_carriers": {"median_free_path_nm": 41, "median_speed_km_per_s": 3.1, "median_lifetime_ps": 12, "percent_of_heat_capacity_that_carries_half_the_heat": 0.79}, "frequency_below_which_heat_is_carried_cm-1": {"50%": 65, "90%": 205}, "percent_of_heat_by_frequency_cm-1": {"0 to 50": 39, "50 to 100": 34, "100 to 150": 13, "150 to 200": 4, "200 to 250": 3, "250 to 300": 2, "300 to 350": 2, "over 350": 3}, "percent_of_heat_by_branch": {"1": 24, "2": 26, "3": 20, "4": 4, "5": 3, "6": 3, "7 to 60": 21}, "modes_that_carry_the_most_heat": [{"branch": 3, "at": "q = (1/7, 0, 0)", "equivalent_wavevectors": 2, "frequency_cm-1": 41, "speed_km_per_s": 6.3, "lifetime_ps": 36, "percent_of_heat": 3.5}, {"branch": 3, "at": "q = (0, 0, 1/5)", "equivalent_wavevectors": 2, "frequency_cm-1": 48, "speed_km_per_s": 6.5, "lifetime_ps": 26, "percent_of_heat": 2.8}, {"branch": 1, "at": "q = (1/7, 1/5, 0)", "equivalent_wavevectors": 4, "frequency_cm-1": 35, "speed_km_per_s": 3.4, "lifetime_ps": 47, "percent_of_heat": 2.8}, {"branch": 3, "at": "q = (0, 1/5, 0)", "equivalent_wavevectors": 2, "frequency_cm-1": 46, "speed_km_per_s": 5.2, "lifetime_ps": 29, "percent_of_heat": 2.5}, {"branch": 2, "at": "q = (0, 0, 1/5)", "equivalent_wavevectors": 2, "frequency_cm-1": 30, "speed_km_per_s": 4.7, "lifetime_ps": 41, "percent_of_heat": 2.4}, {"branch": 2, "at": "q = (1/7, 1/5, 0)", "equivalent_wavevectors": 4, "frequency_cm-1": 42, "speed_km_per_s": 4.3, "lifetime_ps": 23, "percent_of_heat": 2.1}, {"branch": 2, "at": "q = (0, 1/5, 1/5)", "equivalent_wavevectors": 4, "frequency_cm-1": 41, "speed_km_per_s": 4.0, "lifetime_ps": 26, "percent_of_heat": 2.0}, {"branch": 2, "at": "q = (1/7, 0, −1/5)", "equivalent_wavevectors": 2, "frequency_cm-1": 29, "speed_km_per_s": 3.7, "lifetime_ps": 56, "percent_of_heat": 2.0}], "heat_capacity_weighted_anharmonic_linewidth_percent_of_frequency": 1.7, "cubic_forces_at_classical_thermal_displacements_percent_of_harmonic": 15, "four_phonon_percent_of_heat_carrying_phonons_scattering": 10, "tunnelling_percent_of_conductivity": 7}, "structure": {"cell": {"a": 6.903, "b": 7.973, "c": 9.459, "beta": 103.96}, "sites": [["Ti", "4a", 0, 0, 0], ["As", "8f", 0.1945, 0.3664, 0.1988], ["O", "4e", 0, 0.4716, 0.25], ["O", "8f", 0.1059, 0.1817, 0.13], ["O", "8f", 0.1296, 0.1607, 0.6466], ["O", "8f", 0.2408, 0.0086, 0.9228]], "relaxed_in": "r²SCAN", "starting_structure": "a measured one from the Crystallography Open Database"}, "ground_state": {"method": "r²SCAN", "program": "dft", "energy_above_hull_meV_per_atom": 0, "magnetic_order": "none"}, "notes_on_the_results": {"notes": ["The direction of the lowest principal value lies along b.", "The conductivity would be 11% higher without four-phonon scattering, and unchanged in the relaxation-time approximation.", "Our own correction for the longest sound waves, which phono3py's mesh samples poorly, gives 15% of the conductivity.", "Tunnelling isn't calculated again for the mean values without four-phonon scattering, with one isotope of each element and in grains, but is held at 0.49 W/(m K).", "By the fitted force constants, the lowest optical mode at Γ is 81 cm⁻¹, with 52% of its kinetic energy on As and 48% on O (17% on O2 and 15% on O3); and the lowest mode of the waves that double the cell, at q = (0, 0, 1/2), is 60 cm⁻¹, with 50% of its kinetic energy on As, 37% on O (11% on O3 and 10% on O4) and 13% on Ti.", "A separate calculation of its harmonic spectrum, by frozen waves, found no imaginary mode at its own wavevectors."]}, "run_times": {"this_property": ["Drawing of randomly displaced supercells: 2 s on 4 vCPUs (AMD EPYC).", "r²SCAN single point, 66 runs: from 7 s (100 atoms, 2 k-points) to 30 s (100 atoms, 2×2×2 k-mesh) on 16 vCPUs (AMD EPYC), summing to 18 min.", "r²SCAN single point, 8 runs (60 atoms, 4 k-points): 16 to 21 s each on 4 vCPUs (AMD EPYC), summing to 2.6 min.", "r²SCAN DFPT permittivity and Born charges with their ground state (20 atoms, 45 k-points, further k-points of its own for the field's response): 29 s on 16 vCPUs (AMD EPYC).", "phono3py and FourPhonon, phonon Boltzmann transport with three-phonon scattering and randomly sampled four-phonon processes, after a fit of force constants to given forces (20 atoms, 350 three-phonon q-points): 6.7 min on 16 vCPUs (AMD EPYC).", "Together these used 6.8 vCPU-hours."]}}